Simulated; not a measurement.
{"formula": "Au6GaGe", "space_group": "P-1", "property": "Mössbauer parameters", "of": {"nucleus": "197Au"}, "method": {"name": "r²SCAN", "program": "dft", "known_error": "Those of linear gold(I) were 11 to 38% too small, and those of square-planar gold(III) up to 1.9 mm/s off, most of all where the measured one is near zero."}, "notes": ["Spin–orbit coupling is left out, which can move the gradients at and beside Au. In our tests it moved some heavy elements' by next to nothing, and Bi's in Bi₂Se₃ by over half.", "Where the asymmetry is near 1, the signs and Vzz's axis say little."], "caution": "Some of these results are doubtful; see the notes after them.", "values": {"sites": {"Au1": {"isomer_shift_mm_per_s": null, "quadrupole_splitting_mm_per_s": 0.45, "Vzz_1e21_V_per_m2": 3.95, "asymmetry": 0.63, "Vzz_axis": "at 77° to its shortest bond (to Ga)"}, "Au2": {"isomer_shift_mm_per_s": null, "quadrupole_splitting_mm_per_s": -2.08, "Vzz_1e21_V_per_m2": -17.9, "asymmetry": 0.79, "Vzz_axis": "along a (towards a neighbouring Au)"}, "Au3": {"isomer_shift_mm_per_s": null, "quadrupole_splitting_mm_per_s": 0.49, "Vzz_1e21_V_per_m2": 4.15, "asymmetry": 0.89, "Vzz_axis": "at 70° to its shortest bond (to Ge)"}}}, "structure": {"cell": {"a": 5.38, "b": 5.7, "c": 5.694, "alpha": 63.7, "beta": 73.48, "gamma": 75.02}, "sites": [["Au", "2i", 0.0076, 0.4983, 0.2494], ["Au", "2i", 0.2496, 0.96, 0.5383], ["Au", "2i", 0.5089, 0.247, -0.0001], ["Ga", "1a", 0, 0, 0], ["Ge", "1h", 0.5, 0.5, 0.5]], "relaxed_in": "r²SCAN", "starting_structure": "a calculated one from the Alexandria database"}, "ground_state": {"method": "r²SCAN", "program": "dft", "energy_above_hull_meV_per_atom": 95, "magnetic_order": "none"}, "notes_on_the_results": {"notes": ["The parameters are for atoms at rest. Velocities are for the γ ray of 77.3 keV. The splitting has the sign of eQVzz, for the ground level's tabulated quadrupole moment Q of +547 mb (Stone, IAEA, INDC(NDS)-0833, 2021). A site's number counts its element's sites in the structure's order.", "At Au1 the isomer shift comes out as +1.34 mm/s.", "At Au1, a coarser mesh of k-points changes the quadrupole splitting by 0.02 mm/s.", "At Au2 the isomer shift comes out as +2.02 mm/s.", "At Au3 the isomer shift comes out as +1.35 mm/s.", "By Löwdin's projections in the DFT code, Au1's d orbitals hold 9.69 electrons, and dxy + dx²−y² − (dxz + dyz)/2 − dz² is −0.01, with z along the axis of Vzz; Au2's d orbitals hold 9.68 electrons, and dxy + dx²−y² − (dxz + dyz)/2 − dz² is 0.00, with z along the axis of Vzz; Au3's d orbitals hold 9.69 electrons, and dxy + dx²−y² − (dxz + dyz)/2 − dz² is +0.01, with z along the axis of Vzz. These counts move charge from anions to cations, so they compare only between sites with like neighbours, and to about 0.03 electron. A positive imbalance makes Vzz more positive, but uneven p orbitals, which aren't counted, often outweigh it.", "The isomer shift is against a source in Pt, from the density at the nucleus by a straight line that is fitted to the measured shifts of 12 sites. It misses those by nearly a fifth of their range, so the shift isn't given as a value.", "The remaining notes are on the crystal's structure and ground state.", "Another structure of this formula, one from Alexandria in space group P-1 too but with its atoms arranged differently, lies 21 meV per atom below the crystal."]}, "run_times": {"this_property": ["r²SCAN single point with electric field gradients (8 atoms, 2,730 k-points): 1.9 min on 16 vCPUs (Intel Xeon).", "r²SCAN single point with electric field gradients on a coarser k-mesh as a check (8 atoms, 1,320 k-points): 50 s on 16 vCPUs (Intel Xeon).", "r²SCAN single point (8 atoms, 640 k-points): 46 s on 16 vCPUs (Intel Xeon).", "Together these used 56 vCPU-minutes."]}}